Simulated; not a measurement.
{"formula": "Li3CrO4Cl", "space_group": "P4/nmm", "property": "Bader charges", "method": {"name": "r²SCAN, with Bader's analysis of the density", "program": "our DFT code", "known_error": "In our tests on over 100 crystals, our DFT code's and VASP's mean charges of an element differed by 0.01 e in the median, and by about 0.3 e at most, in perchlorates, where our DFT code's match a calculation with all the electrons."}, "notes": ["A Bader charge is not an oxidation state: in a salt it's usually smaller, and in an alloy it also counts how the atoms share the space.", "Our own script averages the atoms' charges, and gives any maximum of the density on a bond between two like atoms of a non-metal or metalloid to those atoms.", "The remaining notes are on the crystal's structure and ground state.", "In a chromate or an alkali metal's vanadate, the gap in r²SCAN can be too wide, as four were by 15 to 23% in our tests."], "values": {"mean_charges_e": {"Li": 0.91, "Cr": 2.21, "Cl": -0.87, "O": -1.02}, "mean_basin_volumes_Å3": {"Li": 3.3, "Cr": 7.0, "Cl": 27.8, "O": 15.8}}, "structure": {"origin_choice": 2, "cell": {"a": 6.71, "c": 4.783}, "sites": [["Li", "2c", 0.25, 0.25, 0.3452], ["Li", "4d", 0, 0, 0], ["Cr", "2b", 0.75, 0.25, 0.5], ["Cl", "2c", 0.25, 0.25, 0.8252], ["O", "8i", 0.25, 0.5548, 0.2924]], "relaxed_in": "r²SCAN", "starting_structure": "a calculated one from the Materials Project"}, "ground_state": {"method": "r²SCAN", "program": "our DFT code", "energy_above_hull_meV_per_atom": 15, "magnetic_order": "none"}, "run_times": {"this_property": ["Our DFT code, r²SCAN single point with Bader charges (18 atoms, 180 k-points): 22 s on 4 vCPUs (Intel Xeon)."]}}